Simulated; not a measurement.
{"formula": "Cs2Gd2TeS3", "space_group": "P3m1", "property": "magnetic ordering temperature, exchange couplings and magnons", "method": {"name": "r²SCAN+rVV10 fit to collinear orders' energies, with a classical Monte Carlo", "program": "The DFT code and UppASD 6.0.2", "known_error": "Our tests had too few crystals with such spins to give its error."}, "notes": ["These values belong to the calculated collinear order, which may well not be the real one, and another order would have others.", "The couplings are from the energies of collinear orders, with the relaxed crystal held. 17 runs were made, in cells of up to 32 atoms. The k-meshes have 12 to 72 points.", "The model leaves out anisotropy, which can hold a collinear order against a small gain.", "The Curie–Weiss temperature is much rougher than an ordering temperature, and can have the wrong sign where couplings compete.", "A coupling's neighbours are the number of such pairs that an atom of its first site has, on average.", "With the same couplings, quantum spins S would have mean-field and Curie–Weiss temperatures (S + 1)/S times as large as these classical ones.", "The model leaves out the spins' dipolar energy, which matters where they order at a few kelvin.", "An element's sites are numbered as they come in the structure.", "The values leave out spin–orbit coupling.", "The remaining notes are on the crystal's structure and ground state.", "The gap in r²SCAN+rVV10 is typically 20 to 30% too narrow, by our tests.", "With spin–orbit coupling a gap in r²SCAN+rVV10 is usually too narrow, so it needn't be nearer the real one than the gap without.", "r²SCAN+rVV10 can choose the wrong magnetic order, or give one to a crystal that really has none."], "caution": "Some of these results are doubtful; see the notes after them.", "structure": {"cell": {"a": 4.197, "c": 16.502}, "sites": [["Cs", "1a", 0, 0, 0], ["Cs", "1b", "1/3", "2/3", 0.4786], ["Gd", "1c", "2/3", "1/3", 0.2391], ["Gd", "1c", "2/3", "1/3", 0.7618], ["Te", "1a", 0, 0, 0.6476], ["S", "1a", 0, 0, 0.3262], ["S", "1b", "1/3", "2/3", 0.1514], ["S", "1b", "1/3", "2/3", 0.847]], "relaxed_in": "r²SCAN+rVV10", "starting_structure": "a calculated one from the Open Quantum Materials Database"}, "values": {"neel_temperature_K": null, "mean_field_temperature_K": null, "curie_weiss_temperature_K": -9.7, "model_keeps_the_order": false, "magnon_bandwidth_meV": null, "mean_spins_with_what_they_induce_μB": {"Gd1": 7.0, "Gd2": 7.0}, "chief_couplings": [{"pair": "Gd1–Gd1", "distance_Å": 4.2, "neighbours": 6, "spins": "67% opposed", "J_meV": -0.55}, {"pair": "Gd2–Gd2", "distance_Å": 4.2, "neighbours": 6, "spins": "67% opposed", "J_meV": -0.25}, {"pair": "Gd2–Gd2", "distance_Å": 8.39, "neighbours": 6, "spins": "parallel", "J_meV": -0.04}]}, "ground_state": {"method": "r²SCAN+rVV10", "program": "dft", "energy_above_hull_meV_per_atom": 25, "magnetic_order": "antiferromagnetic", "kind_of_order_is_decided_in_this_method": false}, "notes_on_the_results": {"notes": ["They are fitted to E = −Σ J e·e over pairs of unit vectors, so a positive J favours parallel spins. There are 8 couplings, out to 8.6 Å, which take in those of longer bonds. Of the couplings, 5 are too small to tell from none, and taken as none. The fit misses the energies by 0.01 meV per spin, where those energies span 1.7 meV per spin. One of the orders lies 0.08 meV per spin below the calculated order.", "All of one atom's couplings add up to: Gd1 +1.10, Gd2 +0.25 meV. In such a sum each counts as positive where it favours this order. In the model, parallel spins lie 1.6 meV per spin above this order, with the structure held.", "Cooled in UppASD, the model ends in a spiral or canted state, 0.29 meV per spin below this order. That gain is 46.4% of the cooled state's energy. In that state the Gd1–Gd1 pairs at 4.20 Å that are parallel in this order have a mean cosine of −0.50, and the Gd1–Gd1 pairs at 4.20 Å that are opposed in this order have a mean cosine of −0.50.", "In a classical Monte Carlo (UppASD) the cooled state orders at 1.5 K, against 6.4 K in mean field. Since that state isn't the collinear order that was calculated, neither of its temperatures is given as a value. In one direction its order has next to no stiffness, since its layers or chains are hardly coupled or since couplings cancel, and a lone layer or chain of such spins never quite orders. So the Monte Carlo's figure is only an estimate: the temperature at which the order spreads across the finite sample that was simulated, or across one of its layers. Whether and where the real crystal orders would depend on its anisotropy and on quantum fluctuations, which are left out.", "The remaining notes are on the crystal's structure and ground state.", "The magnetic order is undecided, since the lowest states are too close to rank with confidence.", "The gap depends on the order: in r²SCAN+rVV10 and on the same k-points, another state, with a net moment of 7.0 μB per formula unit, has a gap that is 0.21 eV narrower."]}, "run_times": {"this_property": ["r²SCAN+rVV10 single point, 15 runs (spin-polarised): from 6 s (16 atoms, 24 k-points) to 44 s (32 atoms, 12 k-points) on 16 vCPUs, summing to 4.5 min.", "r²SCAN+rVV10 single point, 2 runs (8 atoms, 72 k-points, spin-polarised): 10 to 11 s each on 4 vCPUs (AMD EPYC).", "UppASD, classical Heisenberg Monte Carlo temperature scan with the model's ground state (4 spins and 18 couplings per cell, supercells of some thousands of spins): 38 s on 16 vCPUs (Intel Xeon).", "Together these used 84 vCPU-minutes."]}}